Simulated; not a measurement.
{"formula": "UB2O6", "space_group": "C2/c", "property": "dielectric response", "method": {"name": "r²SCAN perturbation theory for the field, and r²SCAN+rVV10 finite displacements for the vibrations, at 0 K", "program": "dft", "known_error": "In our tests against measurements, in r²SCAN, electronic permittivities under 5, in transition metals' compounds, were typically 10% off (4 crystals), and static ones under 20 were 4% off (85, mostly measured at room temperature), but no tested crystal had Pa or a heavier actinide."}, "notes": ["The indices and the reflectance, at normal incidence, hold well below the gap and above the vibrations, and the polarisability is by Clausius and Mossotti's relation. A single permittivity is a mean over directions, and the single index and the reflectance follow from the mean electronic permittivity. The principal indices are listed lowest first, and the birefringence is their spread.", "Tensors have x along a and y in the plane of a and b, and a Born tensor is that of the atom at its site's listed position, with a row for each direction of the field. An element's sites are numbered in the structure's order.", "The listed frequencies are harmonic, at Γ and transverse, with each degenerate set given once. Stability away from Γ wasn't calculated.", "The values leave out spin–orbit coupling.", "The remaining notes are on the crystal's structure and ground state.", "Where empty 5f levels set the gap, that in r²SCAN+rVV10 can be far narrower than a hybrid functional's, and we haven't tested it against measurement.", "With spin–orbit coupling a gap in r²SCAN+rVV10 is usually too narrow, so it needn't be nearer the real one than the gap without."], "values": {"static_permittivity": 6.88, "electronic_permittivity": 3.21, "ionic_permittivity": 3.67, "refractive_index": 1.79, "principal_refractive_indices": [1.683, 1.812, 1.875], "birefringence": 0.192, "reflectance_below_the_gap": 0.08, "electronic_polarisability_Å3_per_formula_unit": 11.3, "static_permittivity_tensor": [[6.86, 0, 0.02], [0, 9.6, 0], [0.02, 0, 4.17]], "electronic_permittivity_tensor": [[3.28, 0, -0.01], [0, 3.51, 0], [-0.01, 0, 2.83]], "born_charges_e": [{"site": "U", "mean": 5.15, "tensor": [[4.5, 0, -0.05], [0, 5.76, 0], [-0.1, 0, 5.2]]}, {"site": "B", "mean": 2.52, "tensor": [[3.51, 0.05, 0], [-0.19, 2.65, -0.16], [0.06, 0.05, 1.39]]}, {"site": "O1", "mean": -1.3, "tensor": [[-0.6, 0.01, 0.03], [0.02, -0.66, -0.04], [0.02, -0.05, -2.63]]}, {"site": "O2", "mean": -1.95, "tensor": [[-2.65, -0.48, 0.02], [-0.34, -2.58, 0.01], [0.08, 0.01, -0.63]]}, {"site": "O3", "mean": -1.84, "tensor": [[-2.51, 0.76, -0.02], [0.62, -2.29, -0.02], [-0.11, 0.06, -0.73]]}], "infrared_active_frequencies_cm-1": [115, 137, 184, 185, 194, 200, 227, 244, 245, 247, 399, 425, 581, 642, 690, 722, 777, 891, 930, 1100, 1248, 1271, 1399, 1480], "permittivity_that_each_adds": [0.01, 0.1, 0.0, 1.33, 0.0, 0.01, 0.0, 0.85, 0.21, 0.02, 0.18, 0.0, 0.0, 0.23, 0.11, 0.01, 0.01, 0.0, 0.13, 0.0, 0.18, 0.0, 0.28, 0.01], "other_optical_frequencies_cm-1": [24, 25, 68, 76, 127, 184, 188, 200, 212, 226, 243, 255, 270, 400, 425, 583, 647, 690, 723, 770, 865, 964, 1101, 1247, 1272, 1402, 1466], "highest_polar_longitudinal_frequency_cm-1": 1574}, "structure": {"cell": {"a": 12.511, "b": 4.169, "c": 10.215, "beta": 122.77}, "sites": [["U", "4e", 0, 0.2255, 0.25], ["B", "8f", 0.1998, 0.3682, 0.7511], ["O", "8f", 0.0913, 0.2307, 0.4565], ["O", "8f", 0.1046, 0.2586, 0.7608], ["O", "8f", 0.1994, 0.3021, 0.233]], "relaxed_in": "r²SCAN+rVV10", "starting_structure": "a measured one from the Crystallography Open Database"}, "ground_state": {"method": "r²SCAN+rVV10", "program": "dft", "energy_above_hull_meV_per_atom": 0, "magnetic_order": "none"}, "notes_on_the_results": {"notes": ["Light that passes straight through the layers has indices of 1.812 and 1.875, which differ by 0.063.", "For a field straight across the layers the static permittivity is 4.17. Of the 3.67 that the ions add to the mean permittivity, 1.33 comes from the vibration at 185 cm⁻¹ (kinetic energy 53% O, 27% U and 20% B) and 0.85 from that at 244 cm⁻¹ (57% O, 32% U and 11% B). The lowest vibration that adds 0.1 or more is at 137 cm⁻¹ (69% O, 20% B and 11% U), and adds 0.10. The polar vibrations' mean frequency, weighted by what each adds and taken over inverse squares, is 238 cm⁻¹.", "The lowest optical vibration's kinetic energy is 69% U and 25% O, and the highest one's 69% B and 31% O.", "The structure's symmetry forbids piezoelectricity."]}, "run_times": {"this_property": ["r²SCAN+rVV10 finite-difference Γ-point phonons with their ground state (18 atoms, 81 k-points): 11 min on 16 vCPUs (AMD EPYC).", "r²SCAN DFPT permittivity and Born charges with their ground state (18 atoms, 81 k-points, 160-point k-mesh for the field's response in a reduced basis, 504-point k-mesh for the sum of the electric susceptibility): 2.9 min on 16 vCPUs (AMD EPYC).", "Together these used 3.6 vCPU-hours."]}}